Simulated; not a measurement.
{"formula": "FeNi3P2", "space_group": "Ibam", "property": "relaxed structure and formation energy", "method": {"name": "r²SCAN", "program": "dft", "known_error": "On compounds other than oxides and halides in our tests, it missed measured formation enthalpies by 0.06 eV per atom and volumes by 1.6% on average. Its competing phases and elements may have used any of our builds. Put on one zero, their energies agreed within 0.13 meV per atom in nine of ten, but about one magnetic run in fifty ended in another state."}, "notes": ["A learned potential took the relaxation's first steps, and DFT finished it. No distortion of lower symmetry was looked for, except any that an order of spins or orbitals brings, so the crystal may be unstable against one.", "The hull is built from a list of measured and predicted phases of these elements, in the same method. Most of those were relaxed by a learned potential and then loosely by DFT, which in a few left the potential's cell as it was.", "In our tests the cohesive energies of 22 transition metals missed by 0.4 eV per atom on average, and a compound carries its elements' errors in proportion.", "The states at the Fermi level are averaged over about 0.1 eV.", "A label such as Ni1 counts that element's sites, in the structure's order.", "The formation energy is relative to ferromagnetic bcc Fe, ferromagnetic fcc Ni and black P (measured enthalpies usually start from red P or else from white P, which lies higher).", "Our list of phases has no other structure of this formula, so none was compared.", "r²SCAN puts the magnetic metals Cr, Fe and Co too low in energy beside many of their compounds, so one that has been made can seem unstable, most of all where that element is among its competing phases. In our tests, the formation energies of CoSb, Co₂P, Zr₂Co, HfCo₂, FeGe, FeSi and Cr₃Si lay about 0.1 to 0.2 eV per atom above measured ones, but those of Pt's alloys with Cr or Fe (CrPt₃, FePt, FePt₃ and Fe₃Pt) lay about as far below."], "values": {"formation_energy_eV_per_atom": -0.413, "energy_above_hull_meV_per_atom": 67, "cohesive_energy_eV_per_atom": 4.65, "band_gap_eV": 0.0, "states_at_fermi_level_per_eV_per_atom": 0.26, "unenhanced_sommerfeld_coefficient_mJ_per_K2_per_mol_of_atoms": 0.61, "density_g_per_cm3": 7.3, "volume_Å3_per_atom": 11.13, "magnetic_order": "none", "dimensions_of_bonding": 3, "is_polar": false, "nearest_neighbours_Å": {"Ni–P": 2.13, "Fe–P": 2.17}, "neighbours": {"Fe": "4 P at 2.17 Å, 6 Ni (2 at 2.43 and 4 at 2.68 Å) and 2 Fe at 2.48 Å [FeP₄ tetrahedron, angles 101 to 117°]", "Ni1": "4 P at 2.26 Å, 2 Fe at 2.43 Å and 6 Ni (2 at 2.48 and 4 at 2.67 Å) [NiP₄ tetrahedron, angles 105 to 113°]", "Ni2": "5 P (1 at 2.13 and 4 at 2.45 to 2.58 Å), 2 Ni at 2.67 Å and 2 Fe at 2.68 Å", "P": "7 Ni at 2.13 to 2.58 Å and 2 Fe at 2.17 Å"}, "lowest_mixture_of_other_formulas": [{"formula": "Ni2P", "space_group": "Fm-3m", "share_of_atoms": 0.5, "formation_energy_eV_per_atom": -0.524, "structure_is_from": "Alexandria"}, {"formula": "FeNiP", "space_group": "Pnma", "share_of_atoms": 0.5, "formation_energy_eV_per_atom": -0.436, "structure_is_by_analogy": true}], "energy_above_that_mixture_meV_per_atom": 67}, "structure": {"cell": {"a": 4.859, "b": 11.08, "c": 4.964}, "sites": [["Fe", "4a", 0, 0, 0.25], ["Ni", "4b", 0.5, 0, 0.25], ["Ni", "8j", 0.2467, 0.3165, 0], ["P", "8j", 0.2324, 0.124, 0]], "relaxed_in": "r²SCAN", "before_relaxation": {"source": "a calculated one from the Alexandria database", "space_group": "Ibam", "cell": {"a": 4.902, "b": 11.188, "c": 4.996}, "sites": [["Fe", "4a", 0, 0, 0.25], ["Ni", "4b", 0.5, 0, 0.25], ["Ni", "8j", 0.2455, 0.3169, 0], ["P", "8j", 0.2324, 0.1243, 0]]}}, "notes_on_the_results": {"notes": ["Through its 4 P, Fe shares edges with 2 Fe and 6 Ni, and corners with 16 Ni. Through its 4 P, Ni1 shares edges with 2 Fe and 6 Ni, and corners with 4 Fe and 12 Ni (Ni–P–Ni 126 to 136°). Through its 5 P, Ni2 shares edges with 2 Fe and 10 Ni, and corners with 6 Fe and 10 Ni (Ni–P–Ni 126 to 150°).", "The Ni₂P in the mixture lies 33 meV per atom below a measured form, which is in space group P-62m (COD 1537576).", "The relaxed crystal is itself among the listed phases, one from Alexandria.", "No lower state came from starting with parallel or opposed spins.", "It has no gap, as the valence and conduction bands overlap, by at least 0.69 eV."]}, "run_times": {"relaxation_and_ground_state": ["The learned potential PET-OMat, first guess at the structure, which DFT may not use (12 atoms): 7 s on 4 vCPUs (AMD EPYC).", "r²SCAN single point, 9 runs (12 atoms): from 11 s (245 k-points, light settings) to 30 s (245 k-points, spin-polarised, light settings) on 4 vCPUs (AMD EPYC), summing to 2.9 min.", "r²SCAN single point, 9 runs (24 atoms, spin-polarised, light settings): from 18 s to 43 s (both of those: 128 k-points) on 16 vCPUs (AMD EPYC), summing to 4.3 min.", "r²SCAN relaxation, 5 runs: from 10 s (12 atoms, 288 k-points, 5 steps) to 99 s (24 atoms, 120 k-points, spin-polarised, 8 steps) on 16 vCPUs (AMD EPYC), summing to 5.2 min.", "r²SCAN single point, 3 runs (12 atoms, spin-polarised, light settings): from 69 s (200 k-points) to 1.9 min (256 k-points) on 4 vCPUs (AMD EPYC), summing to 4.5 min.", "r²SCAN single point with band energies, 2 runs (12 atoms, 320 k-points): 16 s (bands at 258 k-points) and 33 s (bands at 998 k-points) on 16 vCPUs (AMD EPYC).", "r²SCAN single point with band energies, 2 runs (12 atoms, 320 k-points): 19 s (bands at 44 k-points) and 25 s (bands at 37 k-points) on 4 vCPUs (AMD EPYC).", "Together these used 3.3 vCPU-hours."]}}